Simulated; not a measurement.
{"formula": "Ba8In8O19", "space_group": "Cm", "property": "Seebeck coefficient against doping and temperature", "of": {"carriers": "electrons"}, "method": {"name": "Boltzmann equation at a constant relaxation time, on r²SCAN's bands with spin–orbit coupling", "program": "The DFT code and BoltzTraP2 26.3.1", "known_error": "In our only tests with gaps over 1 eV in r²SCAN, on three oxides and TiCoSb, whose gaps reach 2.2 eV, it fell short of all 14 measured coefficients, typically by a third. Our checks add no k-points between the lines that a note describes, so a value can occasionally be off by several times what they show, above all where many bands cross near an edge, as in a supercell."}, "notes": ["Each mass is that of one parabolic band with as many electrons and the same conductivity or Seebeck coefficient.", "The values without an axis are for grains of all orientations side by side. In so low a symmetry the axes are the conductivity's principal ones, which are found anew at each doping and temperature.", "While one sign of carrier conducts, the coefficient depends on how the relaxation time changes with energy, and not on its length. The second set of values has scattering in proportion to the density of states, which in doped crystals missed measurements by more, nearly always falling short, and sometimes had the wrong sign.", "The highest power factor is sought among the dopings of 10¹⁷ to 10²¹ per cm³ that give the coefficient the carriers' own sign, and leave the Fermi level within 0.5 eV of the gap.", "Doping only moves the Fermi level in the static crystal's bands, which is crude at 10²¹ per cm³. Phonon drag and polarons are left out, and whether the crystal can be so doped or so heated isn't calculated.", "The remaining notes are on the crystal's structure and ground state.", "The gap of an oxide of Zn, Cd, In or tetravalent Sn in r²SCAN is often half the real one."], "structure": {"cell": {"a": 8.632, "b": 16.593, "c": 8.498, "beta": 91.66}, "sites": [["Ba", "4b", 0, 0.1372, 0], ["Ba", "4b", -0.0008, 0.36, 0.5024], ["Ba", "4b", 0.0183, 0.3614, 0.9884], ["Ba", "4b", 0.0235, 0.1454, 0.4871], ["In", "2a", 0.2398, 0, 0.7801], ["In", "2a", 0.3007, 0, 0.2261], ["In", "2a", 0.7503, 0, 0.3308], ["In", "2a", 0.8013, 0, 0.6852], ["In", "4b", 0.2585, 0.2526, 0.2419], ["In", "4b", 0.2576, 0.2527, 0.7441], ["O", "2a", 0.0053, 0, 0.8278], ["O", "2a", 0.365, 0, 0.9926], ["O", "2a", 0.5077, 0, 0.3554], ["O", "4b", 0.0074, 0.2412, 0.7469], ["O", "4b", 0.008, 0.2595, 0.2471], ["O", "4b", 0.2162, 0.1133, 0.2605], ["O", "4b", 0.2198, 0.3883, 0.7602], ["O", "4b", 0.2604, 0.2583, 0.4926], ["O", "4b", 0.2619, 0.243, 0.9933], ["O", "4b", 0.275, 0.1144, 0.702], ["O", "4b", 0.2832, 0.39, 0.2181]], "relaxed_in": "r²SCAN", "starting_structure": "a calculated one from the Materials Project"}, "values": {"net_doping_per_cm3": [1e+18, 1e+19, 1e+20, 1e+21], "seebeck_coefficient_microvolt_per_K": {"300 K": [-417, -225, -76, -11], "600 K": [-508, -312, -135, -20], "900 K": [-560, -363, -176, -27]}, "seebeck_coefficient_with_scattering_by_density_of_states_microvolt_per_K": {"300 K": [-370, -181, -44, 21], "600 K": [-455, -260, -87, 26], "900 K": [-503, -306, -121, 24]}, "seebeck_coefficient_by_axis_microvolt_per_K": {"best conducting": {"300 K": [-418, -227, -77, -16], "600 K": [-511, -315, -138, -28], "900 K": [-565, -368, -182, -35]}, "second": {"300 K": [-415, -223, -74, -3], "600 K": [-504, -308, -133, -8], "900 K": [-557, -360, -173, -15]}, "third": {"300 K": [-417, -225, -74, -7], "600 K": [-506, -309, -130, -13], "900 K": [-554, -357, -168, -20]}}, "conductivity_over_relaxation_time_1e18_per_ohm_m_s": {"300 K": [0.052, 0.51, 4.8, 26], "600 K": [0.048, 0.48, 4.5, 24], "900 K": [0.044, 0.44, 4.1, 22]}, "conductivity_over_relaxation_time_by_axis_1e18_per_ohm_m_s": {"best conducting": {"300 K": [0.075, 0.74, 7.0, 43], "600 K": [0.071, 0.71, 6.7, 40], "900 K": [0.066, 0.65, 6.2, 37]}, "second": {"300 K": [0.042, 0.42, 3.8, 18], "600 K": [0.039, 0.38, 3.5, 17], "900 K": [0.035, 0.34, 3.2, 15]}, "third": {"300 K": [0.038, 0.38, 3.5, 15], "600 K": [0.035, 0.35, 3.2, 14], "900 K": [0.032, 0.31, 2.9, 13]}}, "undoped_seebeck_coefficient_microvolt_per_K": {"900 K": -982}, "undoped_seebeck_coefficient_with_scattering_by_density_of_states_microvolt_per_K": {"900 K": -1017}, "undoped_seebeck_coefficient_by_axis_microvolt_per_K": {"best conducting": {"900 K": -1045}, "second": {"900 K": -905}, "third": {"900 K": -941}}, "undoped_conductivity_over_relaxation_time_1e18_per_ohm_m_s": {"900 K": 9e-05}, "undoped_conductivity_over_relaxation_time_by_axis_1e18_per_ohm_m_s": {"best conducting": {"900 K": 0.00013}, "second": {"900 K": 7.3e-05}, "third": {"900 K": 6.6e-05}}, "undoped_carriers_of_each_sign_per_cm3": {"900 K": 2000000000000000.0}, "fermi_level_above_the_conduction_band_bottom_eV": {"300 K": [-0.06, 0.01, 0.13, 0.48], "600 K": [-0.18, -0.05, 0.11, 0.47], "900 K": [-0.32, -0.14, 0.08, 0.45]}, "conductivity_mass_in_electron_masses": {"300 K": [0.55, 0.55, 0.59, 1.1], "600 K": [0.58, 0.59, 0.63, 1.2], "900 K": [0.64, 0.65, 0.69, 1.3]}, "seebeck_mass_in_electron_masses": {"300 K": [0.55, 0.55, 0.56, 0.38], "600 K": [0.56, 0.56, 0.57, 0.33], "900 K": [0.56, 0.56, 0.56, 0.3]}, "highest_power_factor_over_relaxation_time_1e10_W_per_m_K2_s": {"300 K": 3.1, "600 K": 8.2, "900 K": 13}, "doping_at_that_power_factor_per_cm3": {"300 K": 3e+19, "600 K": 9e+19, "900 K": 1e+20}, "seebeck_coefficient_at_that_power_factor_microvolt_per_K": {"300 K": -136, "600 K": -145, "900 K": -160}, "gap_of_these_bands_eV": 1.86}, "ground_state": {"method": "r²SCAN", "program": "dft", "energy_above_hull_meV_per_atom": 15, "magnetic_order": "none"}, "notes_on_the_results": {"notes": ["The bands have a gap of 1.86 eV, against a gap of 1.86 eV without spin–orbit coupling.", "Within 0.3 eV of their bottom, the conduction bands have minima at Γ (one valley).", "The sums count the calculated bands' states within 1.2 eV of the band edges, with BoltzTraP2's limit on the Fermi function's argument (fd._FD_XMAX) set to 60. For the second set, our script finds the mean squared velocity at each energy in bins of 0.005 meV, on up to eight randomly shifted k-meshes.", "BoltzTraP2 interpolated the bands from 364 k-points that symmetry leaves distinct, and misses further points near the edges by about 1 meV. The crystal's lattice planes lie up to 8.5 Å apart, so each k-point near a band edge was put on a line of 12 across the zone, at right angles to those planes. As a check, the sums were repeated with lines of half as many, and with a Fourier series that is smoother from one line to the next, each time with other random shifts. That changes the given tables of Seebeck coefficients and conductivities by 1% or less, with a coefficient's size taken as at least 86 μV/K and at most 500.", "The undoped values hang on the gap, and the coefficient above all on the assumption that electrons and holes have the same relaxation time. At 900 K they hold only for a perfect crystal, since a real one's defects can outnumber so few carriers. At 300 and 600 K so few carriers cross the gap that they aren't given."]}, "run_times": {"this_property": ["r²SCAN+SOC single point with band energies, 3 runs (35 atoms, 16 k-points): from 2.1 min (bands at 14 k-points) to 4.0 min (bands at 113 k-points) on 16 vCPUs (Intel Xeon), summing to 8.2 min.", "r²SCAN+SOC single point with band energies, 2 runs (35 atoms, 16 k-points): 10 min (bands at 127 k-points) and 12 min (bands at 128 k-points) on 16 vCPUs (Intel Xeon).", "BoltzTraP2, band interpolation and Boltzmann transport, 3 runs (35 atoms, 32 bands): from 9 s (223 irreducible k-points) to 12 s (364 irreducible k-points) on 4 vCPUs (AMD EPYC), summing to 31 s.", "BoltzTraP2, band interpolation and search for valleys (35 atoms, 32 bands, 115 irreducible k-points): 2 s on 4 vCPUs (Intel Xeon).", "Together these used 8.0 vCPU-hours."]}}